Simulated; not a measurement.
{"formula": "Ni3AgO", "space_group": "Pm-3m", "property": "magnetic ground state among collinear orders", "method": {"name": "r²SCAN", "program": "dft", "known_error": "On metals of V to Ni other than oxides and halides in our tests, it told rightly whether a magnet has a net moment or is an antiferromagnet in 82 of 96, made strong magnets' net moments 14% too large on average, and gave moments to 13 of 22 that have no magnetic order. Its competing phases and elements may have used any of our builds. Put on one zero, their energies agreed within 0.13 meV per atom in nine of ten, but about one magnetic run in fifty ended in another state."}, "notes": ["The moments are spins alone, and a site's is that within a sphere whose radius is about 0.4 of its atom's shortest bond.", "Plain r²SCAN's moments in the antiferromagnetic metals that we tested were about right where the measured ones are large, but 1 to 2 μB too high where those are about 2 μB or less. Plain r²SCAN also gives moments, small or large, to many metals that have no magnetic order."], "caution": "Some of these results are doubtful; see the notes after them.", "values": {"magnetic_order": "antiferromagnetic", "kind_of_order_is_decided_in_this_method": true, "net_moment_μB_per_formula_unit": 0.0, "site_moments_μB": {"Ni": [0.5, -0.5]}, "list_of_orders": [{"order": "the ground state's order (spins opposed in half of the Ni–Ni pairs at 2.71 Å and all of the bridged Ni–Ni pairs at 3.83 Å)", "energy_meV_per_magnetic_atom": -11.0}, {"order": "parallel spins (0.2 μB on Ni)", "energy_meV_per_magnetic_atom": 0}, {"order": "no moments", "energy_meV_per_magnetic_atom": 1.5}]}, "structure": {"cell": {"a": 3.842}, "sites": [["Ni", "3c", 0, 0.5, 0.5], ["Ag", "1a", 0, 0, 0], ["O", "1b", 0.5, 0.5, 0.5]], "relaxed_in": "r²SCAN", "starting_structure": "a calculated one from the Alexandria database"}, "ground_state": {"method": "r²SCAN", "program": "dft", "energy_above_hull_meV_per_atom": 305}, "notes_on_the_results": {"notes": ["By their coarse meshes of k-points, the list's energies can be several meV off.", "Spins are opposed in half of the Ni–Ni pairs at 2.72 Å and in all at 3.84 Å. The spins form alternating (111) layers, 2.2 Å apart. The pairs that O bridges at over 140° are Ni–O–Ni at 3.84 Å (180°), all opposed. DFT often gives a metal weak moments that the real one lacks, so this one's may not be real.", "This is the lowest state found from six collinear starts. The list's distances and energies, per Ni, are from rougher runs with fewer k-points, on the structure relaxed from parallel spins. With the two compared states relaxed and with the full k-points, this state lies 15.9 meV per Ni below parallel spins.", "In its magnetic order, a distortion strains the crystal by up to 1.9%, which is averaged out in the structure that is given."]}}